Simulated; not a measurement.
{"material": "amorphous La₀.₇Zn₀.₃O₁.₃₅ on 4H-SiC", "family": "amorphous insulators on GaN and silicon carbide", "design": {"channel": "4H-SiC", "host": "La", "guest": "Zn", "share": 0.3, "nitrogen": 0}, "what": "one periodic stack of amorphous La₀.₇Zn₀.₃O₁.₃₅ and 4H-SiC(0001), with two interfaces", "formula": "La28Zn12C120H24O66Si120", "method": "Quenched from the melt with the learned potential PET-MAD, and partly relaxed in r²SCAN with the channel's inner planes held. The barriers use this stack's line-up, HSE06 edges for the channel, and dielectric-dependent PBE0 edges for the vibrating glass. The channel is two mirrored halves, whose backs are capped with hydrogen and face each other across a gap.", "check_against_measurements": {"summary": "Barriers for holes were compared with 18 photoemission values from three groups, mostly of simple oxides on GaN. A change of insulator within one group's values was 0.63 eV off, against 1.03 eV for predicting no change, but among the metal oxides alone it was hardly better than predicting no change. Barriers for electrons failed the same check (1.6 eV off, no better than no change), and oxynitrides, the interface's own dipole and the other properties are unchecked.", "properties": {"barrier for holes": {"bar": "missed, with an error in a change of 0.63 eV, where 0.5 was allowed and predicting no change gives 1.03", "least_change_taken_as_resolved": "0.65 eV"}}, "failed": {"barrier for electrons": "an error in a change of 1.63 eV, against a bar of 0.50 and 1.60 for predicting no change"}}, "known_limit": "Against 12 measured cases on GaN and SiC, ten of this method's conduction edges were within about 0.8 eV, as often high as low. MgO's was about 3 eV too low, and that of an oxide of Al and Ti 1.5 eV too high. So a change in the barrier for electrons between insulators was no better than predicting none.", "caveats": ["By our own rule, a cell is partly crystallised if its cations' strongest Bragg peak is over half a perfect crystal's. Glassy ones have 0.15 to 0.4 of it, and some lie between.", "The hybrid's gaps of these glasses can miss those of real films by about 2 eV either way. Silica's is 9.9 eV against a measured 8.9 (Afanas'ev and Stesmans, 2000), and MgO's barriers on GaN are 2.3 eV for holes and 0.1 for electrons, against a measured 1.2 and 2.8 (Supardan and colleagues, 2019)."], "quench_ps": 13.8, "partly_crystallised": false, "strongest_bragg_peak_of_the_cations": 0.217, "barriers_ev": {"electrons": -0.322, "holes": 2.029}, "r2scan_gap_at_one_k_point_ev": 2.156, "largest_force_left_ev_angstrom": 0.265, "structure_from_learned_potential": {"lattice_angstrom": [[9.228, 5.328, 0.0], [-9.228, 5.328, 0.0], [0.0, 0.0, 46.26]], "sites_fractional": [["Si", 0.0012, 0.5016, 0.5921], ["Si", 0.1691, 0.8367, 0.5931], ["Si", 0.999, 0.0024, 0.594], ["Si", 0.1669, 0.3294, 0.5925], ["Si", 0.3324, 0.6658, 0.592], ["Si", 0.3337, 0.1671, 0.5927], ["Si", 0.4993, 0.4999, 0.5921], ["Si", 0.67, 0.834, 0.5928], ["Si", 0.4988, 0.9994, 0.5919], ["Si", 0.6669, 0.335, 0.5923], ["Si", 0.8365, 0.6689, 0.592], ["Si", 0.8348, 0.1678, 0.591], ["C", 0.1673, 0.6688, 0.5788], ["C", 0.3345, 0.0011, 0.5788], ["C", 0.1662, 0.1647, 0.5791], ["C", 0.3324, 0.4987, 0.579], ["C", 0.5011, 0.8331, 0.5795], ["C", 0.5004, 0.3337, 0.5788], ["C", 0.668, 0.6668, 0.5791], ["C", 0.8339, 0.0006, 0.5786], ["C", 0.6661, 0.1674, 0.579], ["C", 0.8339, 0.5008, 0.579], ["C", 0.0015, 0.8363, 0.5797], ["C", 0.0022, 0.3346, 0.5788], ["Si", 0.1667, 0.6672, 0.538], ["Si", 0.3333, 0.0001, 0.538], ["Si", 0.1662, 0.166, 0.5382], ["Si", 0.3329, 0.4995, 0.538], ["Si", 0.5002, 0.8333, 0.5382], ["Si", 0.5, 0.3333, 0.538], ["Si", 0.6669, 0.6667, 0.5381], ["Si", 0.8336, 0.9999, 0.538], ["Si", 0.6662, 0.1668, 0.5379], ["Si", 0.8333, 0.5002, 0.538], ["Si", 0.0003, 0.8342, 0.5384], ["Si", 0.0007, 0.3337, 0.5379], ["C", 0.1667, 0.5, 0.5245], ["C", 0.3333, 0.8333, 0.5245], ["C", 0.1667, 1.0, 0.5245], ["C", 0.3333, 0.3333, 0.5245], ["C", 0.5, 0.6667, 0.5245], ["C", 0.5, 0.1667, 0.5245], ["C", 0.6667, 0.5, 0.5245], ["C", 0.8333, 0.8333, 0.5245], ["C", 0.6667, 1.0, 0.5245], ["C", 0.8333, 0.3333, 0.5245], ["C", 0.0, 0.6667, 0.5245], ["C", 0.0, 0.1667, 0.5245], ["Si", 0.1667, 0.5, 0.4835], ["Si", 0.3333, 0.8333, 0.4835], ["Si", 0.1667, 1.0, 0.4835], ["Si", 0.3333, 0.3333, 0.4835], ["Si", 0.5, 0.6667, 0.4835], ["Si", 0.5, 0.1667, 0.4835], ["Si", 0.6667, 0.5, 0.4835], ["Si", 0.8333, 0.8333, 0.4835], ["Si", 0.6667, 1.0, 0.4835], ["Si", 0.8333, 0.3333, 0.4835], ["Si", 0.0, 0.6667, 0.4835], ["Si", 0.0, 0.1667, 0.4835], ["C", 0.1667, 0.6667, 0.4699], ["C", 0.3333, 0.0, 0.4699], ["C", 0.1667, 0.1667, 0.4699], ["C", 0.3333, 0.5, 0.4699], ["C", 0.5, 0.8333, 0.4699], ["C", 0.5, 0.3333, 0.4699], ["C", 0.6667, 0.6667, 0.4699], ["C", 0.8333, 0.0, 0.4699], ["C", 0.6667, 0.1667, 0.4699], ["C", 0.8333, 0.5, 0.4699], ["C", 0.0, 0.8333, 0.4699], ["C", 0.0, 0.3333, 0.4699], ["Si", 0.1667, 0.6667, 0.4291], ["Si", 0.3333, 0.0, 0.4291], ["Si", 0.1667, 0.1667, 0.4291], ["Si", 0.3333, 0.5, 0.4291], ["Si", 0.5, 0.8333, 0.4291], ["Si", 0.5, 0.3333, 0.4291], ["Si", 0.6667, 0.6667, 0.4291], ["Si", 0.8333, 0.0, 0.4291], ["Si", 0.6667, 0.1667, 0.4291], ["Si", 0.8333, 0.5, 0.4291], ["Si", 0.0, 0.8333, 0.4291], ["Si", 0.0, 0.3333, 0.4291], ["C", 1.0, 0.5, 0.4156], ["C", 0.1667, 0.8333, 0.4156], ["C", 0.0, 0.0, 0.4156], ["C", 0.1667, 0.3333, 0.4156], ["C", 0.3333, 0.6667, 0.4156], ["C", 0.3333, 0.1667, 0.4156], ["C", 0.5, 0.5, 0.4156], ["C", 0.6667, 0.8333, 0.4156], ["C", 0.5, 1.0, 0.4156], ["C", 0.6667, 0.3333, 0.4156], ["C", 0.8333, 0.6667, 0.4156], ["C", 0.8333, 0.1667, 0.4156], ["Si", 1.0, 0.5, 0.3747], ["Si", 0.1667, 0.8333, 0.3747], ["Si", 0.0, 0.0, 0.3747], ["Si", 0.1667, 0.3333, 0.3747], ["Si", 0.3333, 0.6667, 0.3747], ["Si", 0.3333, 0.1667, 0.3747], ["Si", 0.5, 0.5, 0.3747], ["Si", 0.6667, 0.8333, 0.3747], ["Si", 0.5, 1.0, 0.3747], ["Si", 0.6667, 0.3333, 0.3747], ["Si", 0.8333, 0.6667, 0.3747], ["Si", 0.8333, 0.1667, 0.3747], ["C", 0.1667, 0.6667, 0.3611], ["C", 0.3333, 0.0, 0.3611], ["C", 0.1667, 0.1667, 0.3611], ["C", 0.3333, 0.5, 0.3611], ["C", 0.5, 0.8333, 0.3611], ["C", 0.5, 0.3333, 0.3611], ["C", 0.6667, 0.6667, 0.3611], ["C", 0.8333, 0.0, 0.3611], ["C", 0.6667, 0.1667, 0.3611], ["C", 0.8333, 0.5, 0.3611], ["C", 0.0, 0.8333, 0.3611], ["C", 0.0, 0.3333, 0.3611], ["H", 0.1667, 0.6667, 0.3379], ["H", 0.3333, 0.0, 0.3379], ["H", 0.1667, 0.1667, 0.3379], ["H", 0.3333, 0.5, 0.3379], ["H", 0.5, 0.8333, 0.3379], ["H", 0.5, 0.3333, 0.3379], ["H", 0.6667, 0.6667, 0.3379], ["H", 0.8333, 0.0, 0.3379], ["H", 0.6667, 0.1667, 0.3379], ["H", 0.8333, 0.5, 0.3379], ["H", 0.0, 0.8333, 0.3379], ["H", 0.0, 0.3333, 0.3379], ["Si", 0.9983, 0.5012, 0.0017], ["Si", 0.1671, 0.8339, 0.9988], ["Si", 0.0056, 0.0007, 0.0001], ["Si", 0.16, 0.3323, 0.999], ["Si", 0.3277, 0.6633, 0.9989], ["Si", 0.3359, 0.1751, 0.9998], ["Si", 0.4991, 0.5026, 0.9995], ["Si", 0.6668, 0.835, 0.9985], ["Si", 0.4989, 0.0044, 0.9982], ["Si", 0.6674, 0.3382, 0.0014], ["Si", 0.8371, 0.6713, 1.0], ["Si", 0.8289, 0.1671, 0.001], ["C", 0.1662, 0.6683, 0.0136], ["C", 0.3327, 0.0033, 0.0123], ["C", 0.1671, 0.1702, 0.0134], ["C", 0.3303, 0.4985, 0.0126], ["C", 0.4982, 0.8344, 0.0117], ["C", 0.5012, 0.3384, 0.014], ["C", 0.6672, 0.6692, 0.0126], ["C", 0.8346, 0.0006, 0.0126], ["C", 0.6636, 0.1679, 0.0137], ["C", 0.8337, 0.5038, 0.0144], ["C", 0.0025, 0.8345, 0.0137], ["C", 0.9968, 0.3331, 0.014], ["Si", 0.167, 0.6674, 0.0544], ["Si", 0.3332, 0.0004, 0.0538], ["Si", 0.1668, 0.1675, 0.0543], ["Si", 0.3327, 0.4995, 0.054], ["Si", 0.4996, 0.8335, 0.0535], ["Si", 0.5, 0.3343, 0.0546], ["Si", 0.6667, 0.6672, 0.054], ["Si", 0.8335, 0.9997, 0.0541], ["Si", 0.6656, 0.1665, 0.0545], ["Si", 0.8334, 0.5009, 0.0549], ["Si", 0.0007, 0.8334, 0.0545], ["Si", 0.9997, 0.3331, 0.0547], ["C", 0.1667, 0.5, 0.0679], ["C", 0.3333, 0.8333, 0.0679], ["C", 0.1667, 1.0, 0.0679], ["C", 0.3333, 0.3333, 0.0679], ["C", 0.5, 0.6667, 0.0679], ["C", 0.5, 0.1667, 0.0679], ["C", 0.6667, 0.5, 0.0679], ["C", 0.8333, 0.8333, 0.0679], ["C", 0.6667, 1.0, 0.0679], ["C", 0.8333, 0.3333, 0.0679], ["C", 0.0, 0.6667, 0.0679], ["C", 0.0, 0.1667, 0.0679], ["Si", 0.1667, 0.5, 0.1089], ["Si", 0.3333, 0.8333, 0.1089], ["Si", 0.1667, 1.0, 0.1089], ["Si", 0.3333, 0.3333, 0.1089], ["Si", 0.5, 0.6667, 0.1089], ["Si", 0.5, 0.1667, 0.1089], ["Si", 0.6667, 0.5, 0.1089], ["Si", 0.8333, 0.8333, 0.1089], ["Si", 0.6667, 1.0, 0.1089], ["Si", 0.8333, 0.3333, 0.1089], ["Si", 0.0, 0.6667, 0.1089], ["Si", 0.0, 0.1667, 0.1089], ["C", 0.1667, 0.6667, 0.1225], ["C", 0.3333, 0.0, 0.1225], ["C", 0.1667, 0.1667, 0.1225], ["C", 0.3333, 0.5, 0.1225], ["C", 0.5, 0.8333, 0.1225], ["C", 0.5, 0.3333, 0.1225], ["C", 0.6667, 0.6667, 0.1225], ["C", 0.8333, 0.0, 0.1225], ["C", 0.6667, 0.1667, 0.1225], ["C", 0.8333, 0.5, 0.1225], ["C", 0.0, 0.8333, 0.1225], ["C", 0.0, 0.3333, 0.1225], ["Si", 0.1667, 0.6667, 0.1633], ["Si", 0.3333, 0.0, 0.1633], ["Si", 0.1667, 0.1667, 0.1633], ["Si", 0.3333, 0.5, 0.1633], ["Si", 0.5, 0.8333, 0.1633], ["Si", 0.5, 0.3333, 0.1633], ["Si", 0.6667, 0.6667, 0.1633], ["Si", 0.8333, 0.0, 0.1633], ["Si", 0.6667, 0.1667, 0.1633], ["Si", 0.8333, 0.5, 0.1633], ["Si", 0.0, 0.8333, 0.1633], ["Si", 0.0, 0.3333, 0.1633], ["C", 1.0, 0.5, 0.1768], ["C", 0.1667, 0.8333, 0.1768], ["C", 0.0, 0.0, 0.1768], ["C", 0.1667, 0.3333, 0.1768], ["C", 0.3333, 0.6667, 0.1768], ["C", 0.3333, 0.1667, 0.1768], ["C", 0.5, 0.5, 0.1768], ["C", 0.6667, 0.8333, 0.1768], ["C", 0.5, 1.0, 0.1768], ["C", 0.6667, 0.3333, 0.1768], ["C", 0.8333, 0.6667, 0.1768], ["C", 0.8333, 0.1667, 0.1768], ["Si", 1.0, 0.5, 0.2177], ["Si", 0.1667, 0.8333, 0.2177], ["Si", 0.0, 0.0, 0.2177], ["Si", 0.1667, 0.3333, 0.2177], ["Si", 0.3333, 0.6667, 0.2177], ["Si", 0.3333, 0.1667, 0.2177], ["Si", 0.5, 0.5, 0.2177], ["Si", 0.6667, 0.8333, 0.2177], ["Si", 0.5, 1.0, 0.2177], ["Si", 0.6667, 0.3333, 0.2177], ["Si", 0.8333, 0.6667, 0.2177], ["Si", 0.8333, 0.1667, 0.2177], ["C", 0.1667, 0.6667, 0.2313], ["C", 0.3333, 0.0, 0.2313], ["C", 0.1667, 0.1667, 0.2313], ["C", 0.3333, 0.5, 0.2313], ["C", 0.5, 0.8333, 0.2313], ["C", 0.5, 0.3333, 0.2313], ["C", 0.6667, 0.6667, 0.2313], ["C", 0.8333, 0.0, 0.2313], ["C", 0.6667, 0.1667, 0.2313], ["C", 0.8333, 0.5, 0.2313], ["C", 0.0, 0.8333, 0.2313], ["C", 0.0, 0.3333, 0.2313], ["H", 0.1667, 0.6667, 0.2545], ["H", 0.3333, 0.0, 0.2545], ["H", 0.1667, 0.1667, 0.2545], ["H", 0.3333, 0.5, 0.2545], ["H", 0.5, 0.8333, 0.2545], ["H", 0.5, 0.3333, 0.2545], ["H", 0.6667, 0.6667, 0.2545], ["H", 0.8333, 0.0, 0.2545], ["H", 0.6667, 0.1667, 0.2545], ["H", 0.8333, 0.5, 0.2545], ["H", 0.0, 0.8333, 0.2545], ["H", 0.0, 0.3333, 0.2545], ["La", 0.6867, 0.3256, 0.7014], ["Zn", 0.0882, 0.1823, 0.7424], ["O", 0.8591, 0.2845, 0.9098], ["O", 0.1772, 0.8465, 0.6283], ["O", 0.1566, 0.7633, 0.8131], ["La", 0.6949, 0.9781, 0.7335], ["O", 0.2256, 0.0632, 0.8442], ["O", 0.1644, 0.8287, 0.963], ["O", 0.4261, 0.255, 0.9049], ["La", 0.0462, 0.677, 0.6661], ["O", 0.2545, 0.3467, 0.864], ["O", 0.1542, 0.2434, 0.7846], ["O", 0.8941, 0.4106, 0.7985], ["Zn", 0.2922, 0.7447, 0.7201], ["La", 0.9447, 0.1541, 0.6659], ["O", 0.8419, 0.6701, 0.6281], ["O", 0.037, 0.8392, 0.8984], ["O", 0.7527, 0.5102, 0.9096], ["O", 0.4288, 0.6325, 0.8007], ["Zn", 0.974, 0.3366, 0.9454], ["O", 0.649, 0.7077, 0.7464], ["O", 0.6774, 0.8333, 0.6282], ["O", 0.4989, 0.495, 0.6274], ["La", 0.9115, 0.1765, 0.7975], ["O", 0.1023, 0.1504, 0.9121], ["O", 0.8195, 0.1677, 0.9654], ["O", 0.9942, 0.4987, 0.9663], ["O", 0.0069, 0.5072, 0.6273], ["Zn", 0.9508, 0.6139, 0.8118], ["La", 0.9012, 0.7715, 0.7287], ["La", 0.3921, 0.8334, 0.7889], ["La", 0.2168, 0.0267, 0.9311], ["O", 0.3135, 0.6491, 0.9636], ["La", 0.3195, 0.3889, 0.926], ["O", 0.8506, 0.6139, 0.8457], ["La", 0.8874, 0.411, 0.8648], ["O", 0.0815, 0.398, 0.68], ["O", 0.1656, 0.3207, 0.6282], ["La", 0.3268, 0.0428, 0.7297], ["O", 0.448, 0.62, 0.9019], ["La", 0.1148, 0.9621, 0.7956], ["O", 0.1229, 0.6064, 0.8802], ["La", 0.6068, 0.2099, 0.9264], ["O", 0.724, 0.8548, 0.6908], ["O", 0.6318, 0.2368, 0.8493], ["La", 0.6896, 0.6793, 0.8037], ["O", 0.4081, 0.5893, 0.6866], ["La", 0.0034, 0.6437, 0.9295], ["O", 0.2463, 0.5694, 0.7437], ["La", 0.3544, 0.5906, 0.8544], ["La", 0.639, 0.0227, 0.8605], ["O", 0.8329, 0.1721, 0.6263], ["O", 0.8977, 0.2082, 0.847], ["O", 0.6545, 0.0329, 0.7873], ["O", 0.6709, 0.8413, 0.9626], ["La", 0.8713, 0.0251, 0.9346], ["La", 0.0134, 0.5365, 0.7544], ["Zn", 0.673, 0.514, 0.6452], ["La", 0.6064, 0.2438, 0.7911], ["O", 0.4979, 0.0007, 0.6282], ["O", 0.2904, 0.8191, 0.6817], ["La", 0.2193, 0.8446, 0.8625], ["La", 0.3624, 0.3324, 0.6664], ["O", 0.3642, 0.0489, 0.7818], ["O", 0.265, 0.3012, 0.7196], ["Zn", 0.2306, 0.4615, 0.7087], ["O", 0.9021, 0.9525, 0.8156], ["O", 0.5374, 0.4169, 0.798], ["O", 0.1396, 0.3269, 0.9632], ["Zn", 0.5891, 0.6439, 0.7065], ["O", 0.0791, 0.9978, 0.7447], ["O", 0.6694, 0.3381, 0.6285], ["O", 0.6704, 0.3496, 0.9661], ["O", 0.4623, 0.9752, 0.898], ["O", 0.9735, 0.8304, 0.6811], ["O", 0.0215, 0.997, 0.9649], ["Zn", 0.3317, 0.0086, 0.6516], ["O", 0.913, 0.1947, 0.7417], ["Zn", 0.6661, 0.1694, 0.6449], ["O", 0.7771, 0.935, 0.8875], ["La", 0.5037, 0.8155, 0.6625], ["O", 0.7158, 0.1258, 0.6827], ["O", 0.5011, 0.5064, 0.9634], ["La", 0.4725, 0.8039, 0.9327], ["O", 0.3291, 0.6606, 0.6276], ["O", 0.343, 0.1953, 0.9647], ["O", 0.1515, 0.7817, 0.7419], ["O", 0.462, 0.9093, 0.736], ["La", 0.756, 0.6961, 0.8817], ["La", 0.3678, 0.4426, 0.7694], ["O", 0.5772, 0.2445, 0.7421], ["Zn", 0.8423, 0.8344, 0.6522], ["O", 0.5004, 0.0125, 0.9624], ["La", 0.0431, 0.1103, 0.8639], ["O", 0.9867, 0.0094, 0.6294], ["O", 0.4284, 0.8458, 0.8405], ["O", 0.8985, 0.545, 0.7135], ["O", 0.8461, 0.6736, 0.9644], ["O", 0.8939, 0.689, 0.7784], ["La", 0.4448, 0.3007, 0.8548], ["O", 0.6148, 0.4917, 0.6849], ["Zn", 0.672, 0.5195, 0.9474], ["Zn", 0.1695, 0.491, 0.6442], ["O", 0.3348, 0.1683, 0.6278], ["O", 0.5696, 0.5848, 0.8495], ["O", 0.4244, 0.1582, 0.6833]]}, "structure_after_r2scan": {"lattice_angstrom": [[9.228, 5.328, 0.0], [-9.228, 5.328, 0.0], [0.0, 0.0, 46.26]], "sites_fractional": [["Si", 1.0, 0.5012, 0.5929], ["Si", 0.1658, 0.8343, 0.5927], ["Si", 0.9996, 0.0029, 0.5931], ["Si", 0.1656, 0.3289, 0.5923], ["Si", 0.3307, 0.6647, 0.5927], ["Si", 0.3325, 0.1657, 0.5924], ["Si", 0.4963, 0.4988, 0.592], ["Si", 0.6699, 0.8336, 0.5931], ["Si", 0.4974, 0.9977, 0.5916], ["Si", 0.6651, 0.3348, 0.5926], ["Si", 0.8344, 0.6658, 0.5917], ["Si", 0.8348, 0.1675, 0.5906], ["C", 0.1661, 0.6675, 0.579], ["C", 0.3328, 0.9995, 0.5787], ["C", 0.1663, 0.165, 0.5787], ["C", 0.3306, 0.4985, 0.5789], ["C", 0.5004, 0.8316, 0.5798], ["C", 0.4991, 0.3333, 0.5789], ["C", 0.6664, 0.6658, 0.5792], ["C", 0.8331, 1.0, 0.5785], ["C", 0.6653, 0.1671, 0.5791], ["C", 0.8328, 0.499, 0.579], ["C", 0.9989, 0.8346, 0.5794], ["C", 0.0015, 0.3347, 0.5788], ["Si", 0.1665, 0.6668, 0.5382], ["Si", 0.333, 0.9998, 0.538], ["Si", 0.1664, 0.1662, 0.538], ["Si", 0.3325, 0.4995, 0.5381], ["Si", 0.5, 0.8327, 0.5383], ["Si", 0.4999, 0.3332, 0.5381], ["Si", 0.6666, 0.6666, 0.5382], ["Si", 0.8333, 0.9996, 0.5379], ["Si", 0.6661, 0.167, 0.538], ["Si", 0.8332, 0.4997, 0.538], ["Si", 0.9998, 0.8338, 0.5383], ["Si", 0.0008, 0.334, 0.538], ["C", 0.1667, 0.5, 0.5245], ["C", 0.3333, 0.8333, 0.5245], ["C", 0.1667, 1.0, 0.5245], ["C", 0.3333, 0.3333, 0.5245], ["C", 0.5, 0.6667, 0.5245], ["C", 0.5, 0.1667, 0.5245], ["C", 0.6667, 0.5, 0.5245], ["C", 0.8333, 0.8333, 0.5245], ["C", 0.6667, 1.0, 0.5245], ["C", 0.8333, 0.3333, 0.5245], ["C", 0.0, 0.6667, 0.5245], ["C", 0.0, 0.1667, 0.5245], ["Si", 0.1667, 0.5, 0.4835], ["Si", 0.3333, 0.8333, 0.4835], ["Si", 0.1667, 1.0, 0.4835], ["Si", 0.3333, 0.3333, 0.4835], ["Si", 0.5, 0.6667, 0.4835], ["Si", 0.5, 0.1667, 0.4835], ["Si", 0.6667, 0.5, 0.4835], ["Si", 0.8333, 0.8333, 0.4835], ["Si", 0.6667, 1.0, 0.4835], ["Si", 0.8333, 0.3333, 0.4835], ["Si", 0.0, 0.6667, 0.4835], ["Si", 0.0, 0.1667, 0.4835], ["C", 0.1667, 0.6667, 0.4699], ["C", 0.3333, 0.0, 0.4699], ["C", 0.1667, 0.1667, 0.4699], ["C", 0.3333, 0.5, 0.4699], ["C", 0.5, 0.8333, 0.4699], ["C", 0.5, 0.3333, 0.4699], ["C", 0.6667, 0.6667, 0.4699], ["C", 0.8333, 0.0, 0.4699], ["C", 0.6667, 0.1667, 0.4699], ["C", 0.8333, 0.5, 0.4699], ["C", 0.0, 0.8333, 0.4699], ["C", 0.0, 0.3333, 0.4699], ["Si", 0.1667, 0.6667, 0.4291], ["Si", 0.3333, 0.0, 0.4291], ["Si", 0.1667, 0.1667, 0.4291], ["Si", 0.3333, 0.5, 0.4291], ["Si", 0.5, 0.8333, 0.4291], ["Si", 0.5, 0.3333, 0.4291], ["Si", 0.6667, 0.6667, 0.4291], ["Si", 0.8333, 0.0, 0.4291], ["Si", 0.6667, 0.1667, 0.4291], ["Si", 0.8333, 0.5, 0.4291], ["Si", 0.0, 0.8333, 0.4291], ["Si", 0.0, 0.3333, 0.4291], ["C", 1.0, 0.5, 0.4156], ["C", 0.1667, 0.8333, 0.4156], ["C", 0.0, 0.0, 0.4156], ["C", 0.1667, 0.3333, 0.4156], ["C", 0.3333, 0.6667, 0.4156], ["C", 0.3333, 0.1667, 0.4156], ["C", 0.5, 0.5, 0.4156], ["C", 0.6667, 0.8333, 0.4156], ["C", 0.5, 1.0, 0.4156], ["C", 0.6667, 0.3333, 0.4156], ["C", 0.8333, 0.6667, 0.4156], ["C", 0.8333, 0.1667, 0.4156], ["Si", 1.0, 0.5, 0.3747], ["Si", 0.1667, 0.8333, 0.3747], ["Si", 0.0, 0.0, 0.3747], ["Si", 0.1667, 0.3333, 0.3747], ["Si", 0.3333, 0.6667, 0.3747], ["Si", 0.3333, 0.1667, 0.3747], ["Si", 0.5, 0.5, 0.3747], ["Si", 0.6667, 0.8333, 0.3747], ["Si", 0.5, 1.0, 0.3747], ["Si", 0.6667, 0.3333, 0.3747], ["Si", 0.8333, 0.6667, 0.3747], ["Si", 0.8333, 0.1667, 0.3747], ["C", 0.1667, 0.6667, 0.3611], ["C", 0.3333, 0.0, 0.3611], ["C", 0.1667, 0.1667, 0.3611], ["C", 0.3333, 0.5, 0.3611], ["C", 0.5, 0.8333, 0.3611], ["C", 0.5, 0.3333, 0.3611], ["C", 0.6667, 0.6667, 0.3611], ["C", 0.8333, 0.0, 0.3611], ["C", 0.6667, 0.1667, 0.3611], ["C", 0.8333, 0.5, 0.3611], ["C", 0.0, 0.8333, 0.3611], ["C", 0.0, 0.3333, 0.3611], ["H", 0.1667, 0.6667, 0.3379], ["H", 0.3333, 0.0, 0.3379], ["H", 0.1667, 0.1667, 0.3379], ["H", 0.3333, 0.5, 0.3379], ["H", 0.5, 0.8333, 0.3379], ["H", 0.5, 0.3333, 0.3379], ["H", 0.6667, 0.6667, 0.3379], ["H", 0.8333, 0.0, 0.3379], ["H", 0.6667, 0.1667, 0.3379], ["H", 0.8333, 0.5, 0.3379], ["H", 0.0, 0.8333, 0.3379], ["H", 0.0, 0.3333, 0.3379], ["Si", 0.9978, 0.4983, 0.0025], ["Si", 0.1647, 0.8297, 0.9994], ["Si", 0.0036, 0.9988, 0.0002], ["Si", 0.1634, 0.3315, 0.9996], ["Si", 0.3261, 0.6612, 0.9995], ["Si", 0.3348, 0.1729, 1.0], ["Si", 0.4992, 0.5011, 0.9997], ["Si", 0.6683, 0.8336, 0.9991], ["Si", 0.4972, 0.0009, 0.9979], ["Si", 0.6665, 0.3356, 0.0016], ["Si", 0.8369, 0.6685, 0.0], ["Si", 0.8293, 0.1652, 0.0007], ["C", 0.1651, 0.666, 0.0142], ["C", 0.3315, 0.0008, 0.0121], ["C", 0.1664, 0.1677, 0.0136], ["C", 0.3313, 0.4979, 0.013], ["C", 0.4982, 0.8324, 0.0117], ["C", 0.5003, 0.3362, 0.0141], ["C", 0.6675, 0.6673, 0.0128], ["C", 0.8344, 0.9998, 0.013], ["C", 0.6634, 0.1656, 0.0134], ["C", 0.833, 0.5012, 0.0147], ["C", 0.0012, 0.8329, 0.0138], ["C", 0.9979, 0.3308, 0.0141], ["Si", 0.1666, 0.667, 0.0546], ["Si", 0.3329, 0.0, 0.0537], ["Si", 0.1666, 0.1669, 0.0543], ["Si", 0.333, 0.4993, 0.0541], ["Si", 0.4996, 0.8332, 0.0535], ["Si", 0.4998, 0.3339, 0.0546], ["Si", 0.6668, 0.6667, 0.054], ["Si", 0.8336, 0.9998, 0.0541], ["Si", 0.6656, 0.166, 0.0543], ["Si", 0.8332, 0.5005, 0.0549], ["Si", 0.0003, 0.8331, 0.0544], ["Si", 0.9997, 0.3324, 0.0547], ["C", 0.1667, 0.5, 0.0679], ["C", 0.3333, 0.8333, 0.0679], ["C", 0.1667, 1.0, 0.0679], ["C", 0.3333, 0.3333, 0.0679], ["C", 0.5, 0.6667, 0.0679], ["C", 0.5, 0.1667, 0.0679], ["C", 0.6667, 0.5, 0.0679], ["C", 0.8333, 0.8333, 0.0679], ["C", 0.6667, 1.0, 0.0679], ["C", 0.8333, 0.3333, 0.0679], ["C", 0.0, 0.6667, 0.0679], ["C", 0.0, 0.1667, 0.0679], ["Si", 0.1667, 0.5, 0.1089], ["Si", 0.3333, 0.8333, 0.1089], ["Si", 0.1667, 1.0, 0.1089], ["Si", 0.3333, 0.3333, 0.1089], ["Si", 0.5, 0.6667, 0.1089], ["Si", 0.5, 0.1667, 0.1089], ["Si", 0.6667, 0.5, 0.1089], ["Si", 0.8333, 0.8333, 0.1089], ["Si", 0.6667, 1.0, 0.1089], ["Si", 0.8333, 0.3333, 0.1089], ["Si", 0.0, 0.6667, 0.1089], ["Si", 0.0, 0.1667, 0.1089], ["C", 0.1667, 0.6667, 0.1225], ["C", 0.3333, 0.0, 0.1225], ["C", 0.1667, 0.1667, 0.1225], ["C", 0.3333, 0.5, 0.1225], ["C", 0.5, 0.8333, 0.1225], ["C", 0.5, 0.3333, 0.1225], ["C", 0.6667, 0.6667, 0.1225], ["C", 0.8333, 0.0, 0.1225], ["C", 0.6667, 0.1667, 0.1225], ["C", 0.8333, 0.5, 0.1225], ["C", 0.0, 0.8333, 0.1225], ["C", 0.0, 0.3333, 0.1225], ["Si", 0.1667, 0.6667, 0.1633], ["Si", 0.3333, 0.0, 0.1633], ["Si", 0.1667, 0.1667, 0.1633], ["Si", 0.3333, 0.5, 0.1633], ["Si", 0.5, 0.8333, 0.1633], ["Si", 0.5, 0.3333, 0.1633], ["Si", 0.6667, 0.6667, 0.1633], ["Si", 0.8333, 0.0, 0.1633], ["Si", 0.6667, 0.1667, 0.1633], ["Si", 0.8333, 0.5, 0.1633], ["Si", 0.0, 0.8333, 0.1633], ["Si", 0.0, 0.3333, 0.1633], ["C", 1.0, 0.5, 0.1768], ["C", 0.1667, 0.8333, 0.1768], ["C", 0.0, 0.0, 0.1768], ["C", 0.1667, 0.3333, 0.1768], ["C", 0.3333, 0.6667, 0.1768], ["C", 0.3333, 0.1667, 0.1768], ["C", 0.5, 0.5, 0.1768], ["C", 0.6667, 0.8333, 0.1768], ["C", 0.5, 1.0, 0.1768], ["C", 0.6667, 0.3333, 0.1768], ["C", 0.8333, 0.6667, 0.1768], ["C", 0.8333, 0.1667, 0.1768], ["Si", 1.0, 0.5, 0.2177], ["Si", 0.1667, 0.8333, 0.2177], ["Si", 0.0, 0.0, 0.2177], ["Si", 0.1667, 0.3333, 0.2177], ["Si", 0.3333, 0.6667, 0.2177], ["Si", 0.3333, 0.1667, 0.2177], ["Si", 0.5, 0.5, 0.2177], ["Si", 0.6667, 0.8333, 0.2177], ["Si", 0.5, 1.0, 0.2177], ["Si", 0.6667, 0.3333, 0.2177], ["Si", 0.8333, 0.6667, 0.2177], ["Si", 0.8333, 0.1667, 0.2177], ["C", 0.1667, 0.6667, 0.2313], ["C", 0.3333, 0.0, 0.2313], ["C", 0.1667, 0.1667, 0.2313], ["C", 0.3333, 0.5, 0.2313], ["C", 0.5, 0.8333, 0.2313], ["C", 0.5, 0.3333, 0.2313], ["C", 0.6667, 0.6667, 0.2313], ["C", 0.8333, 0.0, 0.2313], ["C", 0.6667, 0.1667, 0.2313], ["C", 0.8333, 0.5, 0.2313], ["C", 0.0, 0.8333, 0.2313], ["C", 0.0, 0.3333, 0.2313], ["H", 0.1667, 0.6667, 0.2545], ["H", 0.3333, 0.0, 0.2545], ["H", 0.1667, 0.1667, 0.2545], ["H", 0.3333, 0.5, 0.2545], ["H", 0.5, 0.8333, 0.2545], ["H", 0.5, 0.3333, 0.2545], ["H", 0.6667, 0.6667, 0.2545], ["H", 0.8333, 0.0, 0.2545], ["H", 0.6667, 0.1667, 0.2545], ["H", 0.8333, 0.5, 0.2545], ["H", 0.0, 0.8333, 0.2545], ["H", 0.0, 0.3333, 0.2545], ["La", 0.6545, 0.3135, 0.6968], ["Zn", 0.0888, 0.1469, 0.7413], ["O", 0.8851, 0.303, 0.9108], ["O", 0.1668, 0.8415, 0.6278], ["O", 0.1599, 0.7454, 0.8069], ["La", 0.6868, 0.0136, 0.7316], ["O", 0.233, 0.0456, 0.8426], ["O", 0.1583, 0.8177, 0.9636], ["O", 0.427, 0.2231, 0.9045], ["La", 0.0538, 0.684, 0.6679], ["O", 0.2716, 0.3342, 0.8662], ["O", 0.1533, 0.2027, 0.784], ["O", 0.8908, 0.3828, 0.7955], ["Zn", 0.2913, 0.6929, 0.7201], ["La", 0.9367, 0.1431, 0.6654], ["O", 0.8369, 0.6614, 0.6279], ["O", 0.0518, 0.8246, 0.898], ["O", 0.7543, 0.5071, 0.9101], ["O", 0.4289, 0.6098, 0.8017], ["Zn", 0.9907, 0.335, 0.9467], ["O", 0.6166, 0.6411, 0.7488], ["O", 0.6815, 0.8351, 0.6289], ["O", 0.4904, 0.4937, 0.6274], ["La", 0.9147, 0.1541, 0.796], ["O", 0.1034, 0.1398, 0.9124], ["O", 0.8239, 0.1659, 0.9649], ["O", 0.9928, 0.4907, 0.9672], ["O", 0.0047, 0.5074, 0.6283], ["Zn", 0.9543, 0.5864, 0.8071], ["La", 0.868, 0.7433, 0.7262], ["La", 0.3938, 0.8085, 0.789], ["La", 0.2145, 0.0132, 0.9328], ["O", 0.3077, 0.647, 0.9645], ["La", 0.3277, 0.3712, 0.9256], ["O", 0.9092, 0.6175, 0.8462], ["La", 0.9044, 0.3931, 0.8637], ["O", 0.0692, 0.3825, 0.68], ["O", 0.1635, 0.3195, 0.6282], ["La", 0.2966, 0.9817, 0.7237], ["O", 0.4682, 0.6076, 0.902], ["La", 0.1215, 0.9528, 0.7936], ["O", 0.1421, 0.5872, 0.8797], ["La", 0.6267, 0.2041, 0.9272], ["O", 0.696, 0.8418, 0.6975], ["O", 0.6463, 0.2219, 0.8495], ["La", 0.6874, 0.6559, 0.7996], ["O", 0.3711, 0.599, 0.6931], ["La", 0.0009, 0.6261, 0.93], ["O", 0.2113, 0.5214, 0.7481], ["La", 0.3704, 0.5773, 0.8556], ["La", 0.6521, 0.0022, 0.8579], ["O", 0.8345, 0.1716, 0.626], ["O", 0.9174, 0.1949, 0.8457], ["O", 0.6543, 0.0164, 0.7879], ["O", 0.6775, 0.8403, 0.9634], ["La", 0.8678, 0.0191, 0.9326], ["La", 0.9712, 0.4837, 0.7471], ["Zn", 0.6628, 0.5163, 0.6454], ["La", 0.6025, 0.2192, 0.7892], ["O", 0.4976, 0.9982, 0.6277], ["O", 0.3084, 0.853, 0.6792], ["La", 0.1849, 0.7984, 0.8575], ["La", 0.3451, 0.3218, 0.6652], ["O", 0.3624, 0.0285, 0.7759], ["O", 0.2561, 0.2802, 0.7178], ["Zn", 0.196, 0.4208, 0.7117], ["O", 0.8957, 0.9233, 0.812], ["O", 0.5292, 0.3867, 0.7967], ["O", 0.153, 0.3286, 0.9636], ["Zn", 0.5569, 0.6351, 0.7091], ["O", 0.0719, 0.9593, 0.7427], ["O", 0.6643, 0.3373, 0.6291], ["O", 0.6683, 0.3467, 0.9664], ["O", 0.5627, 0.9863, 0.9027], ["O", 0.9633, 0.8299, 0.6802], ["O", 0.0149, 0.9942, 0.9649], ["Zn", 0.3302, 0.0038, 0.6502], ["O", 0.9305, 0.1862, 0.7408], ["Zn", 0.6672, 0.1677, 0.6427], ["O", 0.8072, 0.9242, 0.8842], ["La", 0.5026, 0.8176, 0.6631], ["O", 0.7034, 0.1172, 0.681], ["O", 0.5008, 0.5057, 0.9636], ["La", 0.4789, 0.7856, 0.9341], ["O", 0.3268, 0.6584, 0.6284], ["O", 0.3396, 0.1926, 0.9648], ["O", 0.1244, 0.723, 0.7253], ["O", 0.4418, 0.8666, 0.7371], ["La", 0.7734, 0.6857, 0.879], ["La", 0.3603, 0.419, 0.7692], ["O", 0.6476, 0.2209, 0.7402], ["Zn", 0.8529, 0.8313, 0.6478], ["O", 0.496, 0.0049, 0.9622], ["La", 0.0589, 0.0977, 0.8638], ["O", 0.9915, 0.012, 0.6287], ["O", 0.4217, 0.8265, 0.8422], ["O", 0.8614, 0.5259, 0.7068], ["O", 0.8463, 0.6674, 0.9645], ["O", 0.8841, 0.6479, 0.7736], ["La", 0.4547, 0.2795, 0.8549], ["O", 0.5835, 0.49, 0.684], ["Zn", 0.6716, 0.5159, 0.9475], ["Zn", 0.1625, 0.486, 0.6446], ["O", 0.3324, 0.1636, 0.6277], ["O", 0.5893, 0.5654, 0.8476], ["O", 0.4073, 0.1552, 0.6843]]}, "definitions": "The barrier for holes is the channel's valence edge less the insulator's, and that for electrons is the insulator's conduction edge less the channel's. By our own rule, the glass's valence edge passes over one filled level for every 20 anions, which in oxides usually puts it 0.2 to 0.7 eV under the highest, and with nitrogen can put it further. Its conduction edge passes over up to as many empty levels that are spread over fewer than ten atoms.", "run_times": ["r²SCAN and HSE06 on the channel's crystal (8 atoms): 8 s on 16 vCPUs (Intel Xeon).", "melt, quench and vibrations of the glass with PET-MAD, 6 runs (101 atoms): 1,737 to 2,288 s each on 4 vCPUs (AMD EPYC).", "r²SCAN relaxation of the glass in the DFT code, 6 runs (101 atoms): 233 to 1,755 s each on 16 vCPUs (AMD EPYC, Intel Xeon).", "levels of the glass in the DFT code, once with HSE06 and twice with dielectric-dependent PBE0, 6 runs (101 atoms): 475 to 883 s each on 16 vCPUs (AMD EPYC, Intel Xeon).", "melt and quench of the insulator on the channel with PET-MAD, 10 runs (274 atoms): 927 to 1,659 s each on 16 vCPUs (AMD EPYC, Intel Xeon).", "r²SCAN relaxation of the stack in the DFT code, 10 runs (370 atoms): 252 to 1,407 s each on 16 vCPUs (AMD EPYC, Intel Xeon)."]}